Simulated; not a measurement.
{"formula": "Nb3SBr7", "space_group": "P3m1", "property": "quasiparticle band gap", "method": {"name": "G₀W₀ from r²SCAN, without phonons or spin–orbit coupling, but for the values that name the coupling", "program": "dft", "known_error": "In our tests on nine chalcogenides, nitrides and silicides of early transition metals, G₀W₀ from r²SCAN missed the measured gap by 0.15 eV on average, and was usually too wide."}, "notes": ["For the gap with spin–orbit coupling, each band edge is moved as the coupling moves it in r²SCAN.", "The DFT code gives the quasiparticle levels, and our own scripts extrapolate them in plane waves and k-points and interpolate them onto a denser mesh of k-points.", "Coordinates of k are in the reciprocal axes of the conventional cell."], "values": {"band_gap_eV": 1.64, "gap_type": "direct, or nearly so", "valence_top_at": "M", "conduction_bottom_at": "M", "least_direct_gap_eV": 1.64, "numerical_error_eV": 0.06, "quasiparticle_weight_at_valence_top": 0.73, "quasiparticle_weight_at_conduction_bottom": 0.72, "gap_between_the_same_states_in_r²SCAN_eV": 0.96, "gap_between_the_same_states_with_bare_exchange_eV": 6.9, "band_gap_with_spin_orbit_eV": 1.64, "least_direct_gap_with_spin_orbit_eV": 1.64}, "structure": {"cell": {"a": 7.114, "c": 6.32}, "sites": [["Nb", "3d", 0.1347, 0.8653, 0], ["S", "1a", 0, 0, 0.2729], ["Br", "1b", "1/3", "2/3", 0.7775], ["Br", "3d", 0.5017, 0.4983, 0.2283], ["Br", "3d", 0.8308, 0.1692, 0.7324]], "relaxed_in": "r²SCAN+rVV10", "starting_structure": "a calculated one from the Materials Project"}, "ground_state": {"method": "r²SCAN+rVV10", "program": "dft", "energy_above_hull_meV_per_atom": 0, "band_gap_eV": 0.95, "magnetic_order": "none"}, "notes_on_the_results": {"notes": ["G₀W₀ starts from r²SCAN without rVV10, whose gap on this structure is 0.96 eV.", "Other k-points, in another valley or along a flat band, lie so near an edge in energy that whether the gap is direct is too close to tell. Taken at face value, the valence band is 0.03 eV lower at a point near k = (0.22, 0.11, 0.06) than at M, and the conduction band is 0.03 eV higher at Γ than at M.", "On 48 k-points, with the screening and the empty bands cut off at 100 eV, G₀W₀'s gap is an unconverged 1.61 eV. Extrapolating the mesh, from 27 and 48 points, changes that by −0.01 eV. Extrapolating the basis, by runs with harder PAW files and cutoffs of up to 260 eV on a coarser mesh, and by a remainder that is fitted to higher cutoffs in small cells, changes it by +0.05 eV. The numerical error is about ±0.06 eV, mostly from the basis.", "Spin–orbit coupling changes r²SCAN's gap by under 0.02 eV."]}, "run_times": {"this_property": ["G₀W₀@r²SCAN quasiparticle energies with their ground state, 3 runs (11 atoms): from 13 s (2×2×2 k-mesh, 676 bands, 100 eV screening cutoff) to 46 s (3×3×3 k-mesh, 676 bands, 100 eV screening cutoff) on 4 vCPUs (AMD EPYC), summing to 84 s.", "G₀W₀@r²SCAN quasiparticle energies with their ground state, 2 runs (11 atoms): 27 s (2×2×2 k-mesh, 1,415 bands, 165 eV screening cutoff) and 32 s (48 k-points, 676 bands, 100 eV screening cutoff) on 16 vCPUs (AMD EPYC).", "G₀W₀@r²SCAN quasiparticle energies with their ground state (11 atoms, 2×2×2 k-mesh, 2,719 bands, 260 eV screening cutoff): 69 s on 60 vCPUs (Intel Xeon).", "r²SCAN+rVV10 single point with band energies, 2 runs (11 atoms, 5×5×5 k-mesh): 12 s (bands at 2 k-points) and 13 s (bands at 13 k-points) on 4 vCPUs (AMD EPYC).", "r²SCAN single point, 2 runs (11 atoms): 9 s (48 k-points) and 15 s (162 k-points) on 4 vCPUs (AMD EPYC).", "r²SCAN single point with band energies (11 atoms, 5×5×5 k-mesh, bands at 75 k-points): 10 s on 16 vCPUs (AMD EPYC).", "r²SCAN single point with band energies (11 atoms, 5×5×5 k-mesh, bands at 29 k-points): 16 s on 4 vCPUs (AMD EPYC).", "r²SCAN+SOC single point with band energies (11 atoms, 80 k-points, with a search for the band edges over many further k-points): 16 s on 16 vCPUs (AMD EPYC).", "r²SCAN single point with band energies (11 atoms, 5×5×5 k-mesh, bands at 3 k-points): 9 s on 4 vCPUs (AMD EPYC).", "Together these used 1.7 vCPU-hours."]}}